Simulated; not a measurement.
{"formula": "MoRh4Zn3", "space_group": "P4/mmm", "property": "orbital make-up of the electronic states", "method": {"name": "r²SCAN, with Löwdin's projections of the states", "program": "our DFT code", "known_error": "In our tests on 61 crystals, our DFT code and VASP agreed within 0.05 eV on a centre and 1 point on a share nine times in ten, but another choice of orbitals often changes a share by 10 to 60% of itself, and typically moves a centre by 0.1 eV, or by 0.3 for an early metal's d and 0.7 for a metal's p."}, "notes": ["Our DFT code projects the states on free atoms' orbitals, made orthogonal by Löwdin's method, and our own script averages over energy, so counts and shares are approximate.", "A shell's centre is the mean energy of the middle 80% of its filled states, over all its element's atoms, and its marks are the means around their 10% and 90% points. Its count includes its share of the bonds, so a formally empty shell has one too.", "In our tests against measurement (in arXiv:1505.05245 and arXiv:2007.11150), r²SCAN put the d states of Zn and Cd 1.6 to 3.2 eV too high.", "Energies are from the Fermi level, and states are counted down to −12 eV, or −17 for Mo 4d and Zn 3d. A shell may have gaps between its marks, so its centre is a mean and needn't be a level. Weight in a distant band can pull a mark far out, and the centre too.", "Densities of states are of both spins, and are converged to about 5%, except beside narrow peaks and in dips. Those at the Fermi level are averaged over about 0.1 eV, so beside a steep edge they take in its tail.", "The rest of the states lies in shells that aren't named, such as most elements' outer s, or in no orbital, as between the atoms. Most metals' empty p shells aren't projected on, so their neighbours' counts and shares take in part of that weight."], "values": {"filled_shells": {"Mo 4d": {"electrons_per_atom": 5.1, "centre_eV": -3.85, "lower_mark_eV": -6.1, "upper_mark_eV": -1.0}, "Rh 4d": {"electrons_per_atom": 8.5, "centre_eV": -2.99, "lower_mark_eV": -5.5, "upper_mark_eV": -1.3}, "Zn 3d": {"electrons_per_atom": 10.0, "centre_eV": -7.39, "lower_mark_eV": -7.7, "upper_mark_eV": -6.4}}, "states_at_the_fermi_level_per_eV_per_atom": 0.35, "mean_states_per_eV_per_atom_in_ranges_from_the_fermi_level": {"−1.5 to 0 eV": 0.56, "−0.3 to 0 eV": 0.25, "0 to 0.3 eV": 0.59, "0 to 1.5 eV": 0.79}, "shares_at_the_fermi_level_percent": {"Rh 4d": 49, "Mo 4d": 39, "Zn 3d": 1, "the rest": 11}, "states_at_the_fermi_level_per_eV_per_atom_of_its_element": {"Mo 4d": 1.09, "Rh 4d": 0.34, "Zn 3d": 0.008}}, "structure": {"cell": {"a": 4.206, "c": 6.19}, "sites": [["Mo", "1a", 0, 0, 0], ["Rh", "4i", 0, 0.5, 0.2507], ["Zn", "1b", 0, 0, 0.5], ["Zn", "1c", 0.5, 0.5, 0], ["Zn", "1d", 0.5, 0.5, 0.5]], "relaxed_in": "r²SCAN", "starting_structure": "a calculated one from the Alexandria database"}, "ground_state": {"method": "r²SCAN", "program": "our DFT code", "energy_above_hull_meV_per_atom": 16, "magnetic_order": "none"}, "notes_on_the_results": {"notes": ["Within 1.5 eV of the Fermi level the density of states, per eV and atom and averaged over about 0.1 eV, is highest (1.40) at −1.40 eV. Within 1.5 eV of the Fermi level it is lowest (0.22) at −0.20 eV."]}, "run_times": {"this_property": ["Our DFT code, r²SCAN single point with density of states (8 atoms, 486 k-points, 2,816-point k-mesh for the density of states): 15 s on 16 vCPUs (AMD EPYC)."]}}